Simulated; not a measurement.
{"formula": "La3Rh4In7", "space_group": "C2/m", "property": "relaxed structure and formation energy", "method": {"name": "r²SCAN", "program": "dft", "known_error": "On alloys and other crystals with few anions or none in our tests, it missed measured formation enthalpies by 0.05 eV per atom and volumes by 1.5% on average. Its competing phases and elements may have used any of our builds. Put on one zero, their energies agreed within 0.13 meV per atom in nine of ten, but about one magnetic run in fifty ended in another state."}, "notes": ["The hull is built from a list of measured and predicted phases of these elements, in the same method. Most of those were relaxed by a learned potential and then loosely by DFT, which in a few left the potential's cell as it was.", "In our tests the cohesive energies of 22 transition metals missed by 0.4 eV per atom on average, and a compound carries its elements' errors in proportion.", "The states at the Fermi level are averaged over about 0.1 eV.", "A label such as La1 counts that element's sites, in the structure's order.", "The formation energy is relative to double hcp La, fcc Rh and tetragonal In.", "Our list of phases has no other structure of this formula, so none was compared."], "structure": {"cell": {"a": 16.508, "b": 4.506, "c": 10.056, "beta": 121.94}, "sites": [["La", "2a", 0, 0, 0], ["La", "4i", 0.3082, 0, 0.2955], ["Rh", "4i", 0.1108, 0, 0.8385], ["Rh", "4i", 0.3317, 0, 0.7177], ["In", "2c", 0, 0, 0.5], ["In", "4i", 0.1616, 0, 0.4283], ["In", "4i", 0.3167, 0, 0.9727], ["In", "4i", 0.4925, 0, 0.7141]], "relaxed_in": "r²SCAN", "before_relaxation": {"source": "a calculated one from the Alexandria database", "space_group": "C2/m", "cell": {"a": 16.57, "b": 4.518, "c": 10.158, "beta": 121.96}, "sites": [["La", "2a", 0, 0, 0], ["La", "4i", 0.3077, 0, 0.2954], ["Rh", "4i", 0.1113, 0, 0.8363], ["Rh", "4i", 0.3319, 0, 0.7207], ["In", "2c", 0, 0, 0.5], ["In", "4i", 0.1618, 0, 0.4285], ["In", "4i", 0.3164, 0, 0.9735], ["In", "4i", 0.4926, 0, 0.7148]]}}, "values": {"formation_energy_eV_per_atom": -0.677, "energy_above_hull_meV_per_atom": 58, "cohesive_energy_eV_per_atom": 4.27, "band_gap_eV": 0.0, "states_at_fermi_level_per_eV_per_atom": 0.5, "unenhanced_sommerfeld_coefficient_mJ_per_K2_per_mol_of_atoms": 1.18, "density_g_per_cm3": 8.54, "volume_Å3_per_atom": 22.67, "magnetic_order": "none", "dimensions_of_bonding": 3, "is_polar": false, "nearest_neighbours_Å": {"Rh–In": 2.67, "La–Rh": 3.02}, "neighbours": {"La1": "6 Rh (2 at 3.02 and 4 at 3.54 Å, the nearest two 180° apart) and 10 In (4 at 3.60, 4 at 3.66 and 2 at 3.68 Å)", "La2": "4 Rh (2 at 3.18 and 2 at 3.25 Å) and 10 In at 3.27 to 3.66 Å", "Rh1": "6 In at 2.78 to 2.92 Å and 3 La (1 at 3.02 and 2 at 3.25 Å)", "Rh2": "5 In at 2.67 to 2.78 Å and 4 La (2 at 3.18 and 2 at 3.54 Å)", "In1": "2 Rh at 2.89 Å, 6 In (2 at 3.11 and 4 at 3.16 Å) and 4 La at 3.53 Å [cuboctahedron]", "In2 and In4": "3 Rh at 2.67 to 2.81 Å, 5 In at 3.06 to 3.35 Å and 4 La at 3.33 to 3.68 Å", "In3": "4 Rh (1 at 2.70, 2 at 2.78 and 1 at 2.92 Å), 3 In (1 at 3.06 and 2 at 3.39 Å) and 5 La (2 at 3.27, 1 at 3.32 and 2 at 3.66 Å)"}, "lowest_mixture_of_other_formulas": [{"formula": "LaRhIn2", "space_group": "Cmcm", "share_of_atoms": 0.857, "formation_energy_eV_per_atom": -0.772, "structure_is_from": "the Materials Project"}, {"formula": "RhIn", "space_group": "Pm-3m", "share_of_atoms": 0.143, "formation_energy_eV_per_atom": -0.515, "structure_is_from": "the Materials Project"}], "energy_above_that_mixture_meV_per_atom": 58}, "notes_on_the_results": {"notes": ["DFT reaches this structure both by itself and after a learned potential has taken the relaxation's first steps. No distortion of lower symmetry was looked for, except any that an order of spins or orbitals brings, so the crystal may be unstable against one.", "No lower state came from starting with parallel or opposed spins."]}, "run_times": {"relaxation_and_ground_state": ["The learned potential PET-MAD, first guess at the structure, which DFT may not use (14 atoms): 11 s on 4 vCPUs (Intel Xeon).", "r²SCAN single point, 4 runs (14 atoms): from 17 s (120 k-points, light settings) to 21 s (36 k-points, spin-polarised) on 4 vCPUs (AMD EPYC), summing to 76 s.", "r²SCAN single point, 10 runs: from 8 s (14 atoms, 144 k-points, light settings) to 70 s (14 atoms, 288 k-points) on 16 vCPUs, summing to 3.8 min.", "r²SCAN relaxation, 2 runs (14 atoms): 9 s (48 k-points, 4 steps) and 26 s (120 k-points, 7 steps) on 16 vCPUs.", "r²SCAN single point with band energies (14 atoms, 144 k-points, bands at 218 k-points): 28 s on 16 vCPUs (AMD EPYC).", "Together these used 83 vCPU-minutes."]}}